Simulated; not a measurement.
{"formula": "BiP", "space_group": "C2/m", "property": "orbital make-up of the electronic states", "method": {"name": "r²SCAN+rVV10, with Löwdin's projections of the states", "program": "our DFT code", "known_error": "In our tests on 61 crystals, our DFT code and VASP agreed within 0.05 eV on a centre and 1 point on a share nine times in ten, but another choice of orbitals often changes a share by 10 to 60% of itself, and typically moves a centre by 0.1 eV, or by 0.3 for an early metal's d and 0.7 for a metal's p."}, "notes": ["Our DFT code projects the states on free atoms' orbitals, made orthogonal by Löwdin's method, and our own script averages over energy, so counts and shares are approximate.", "A shell's centre is the mean energy of the middle 80% of its filled states, over all its element's atoms, and its marks are the means around their 10% and 90% points. Its count includes its share of the bonds, so a formally empty shell has one too.", "Energies are from the Fermi level, and states are counted down to −17 eV. A shell may have gaps between its marks, so its centre is a mean and needn't be a level. Weight in a distant band can pull a mark far out, and the centre too.", "Densities of states are of both spins, and are converged to about 5%, except beside narrow peaks and in dips. Those at the Fermi level are averaged over about 0.1 eV, so beside a steep edge they take in its tail.", "The rest of the states lies in shells that aren't named, such as most elements' outer s, or in no orbital, as between the atoms.", "These states are calculated without spin–orbit coupling, which would split Bi 6p."], "caution": "The crystal's structure or ground state is in some doubt; see the notes after the results.", "values": {"filled_shells": {"Bi 6s": {"electrons_per_atom": 1.9, "centre_eV": -10.93, "lower_mark_eV": -12.7, "upper_mark_eV": -5.7}, "Bi 6p": {"electrons_per_atom": 3.0, "centre_eV": -2.96, "lower_mark_eV": -7.9, "upper_mark_eV": -0.7}, "P 3p": {"electrons_per_atom": 3.4, "centre_eV": -4.47, "lower_mark_eV": -10.5, "upper_mark_eV": -1.7}}, "states_at_the_fermi_level_per_eV_per_atom": 0.31, "mean_states_per_eV_per_atom_in_ranges_from_the_fermi_level": {"−1.5 to 0 eV": 0.36, "−0.3 to 0 eV": 0.33, "0 to 0.3 eV": 0.28, "0 to 1.5 eV": 0.4}, "shares_at_the_fermi_level_percent": {"Bi 6p": 61, "P 3p": 25, "Bi 6s": 6, "the rest": 8}, "states_at_the_fermi_level_per_eV_per_atom_of_its_element": {"Bi 6s": 0.038, "Bi 6p": 0.38, "P 3p": 0.15}}, "structure": {"cell": {"a": 12.719, "b": 3.267, "c": 5.579, "beta": 104.54}, "sites": [["Bi", "4i", 0.1203, 0, 0.4568], ["P", "4i", 0.1901, 0, 0.9692]], "relaxed_in": "r²SCAN+rVV10", "starting_structure": "a calculated one from the Alexandria database"}, "ground_state": {"method": "r²SCAN+rVV10", "program": "our DFT code", "energy_above_hull_meV_per_atom": 77, "magnetic_order": "none"}, "notes_on_the_results": {"notes": ["Within 1.5 eV of the Fermi level the density of states, per eV and atom and averaged over about 0.1 eV, is highest (0.71) at +1.45 eV. Within 1.5 eV of the Fermi level it is lowest (0.27) at +0.55 eV.", "The remaining notes are on the crystal's structure and ground state.", "The crystal's relaxation began in space group P-1 with 4 atoms in the primitive cell, and ended within 0.03 Å of the higher symmetry of space group C2/m.", "Another structure of this formula, one built by analogy with a form of BiSb, in space group R3m, lies 15 meV per atom below the crystal."]}, "run_times": {"this_property": ["Our DFT code, r²SCAN+rVV10 single point with density of states (4 atoms, 462 k-points, 2,772-point k-mesh for the density of states): 49 s on 16 vCPUs (Intel Xeon)."]}}